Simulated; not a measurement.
{"formula": "Ba2CaSeO6", "space_group": "Fm-3m", "property": "surface energy and band edges", "of": {"face": "(1 1 0)", "termination": "2 O, with Ba2CaSeO2 at 1.62 Å beneath it as cut"}, "method": {"name": "r²SCAN on a slab, with HSE06 for the band edges that are marked so", "program": "dft", "known_error": "In our tests on ten faces, ionisation energies were on average 0.4 eV off in HSE06 and 0.8 in r²SCAN, and up to 1.1 and 1.7 too low (MgO), and seven faces' affinities 0.3 and 0.4 eV off on average, and up to 0.9 and 1.2; the surface energy is untested."}, "notes": ["The band edges are the crystal's own, and leave out the face's states in the gap.", "The cut isn't flat, but goes round some atoms.", "The cut breaks 25.2 Ba–O (2.91 Å) and 8.4 Se–O (1.82 Å) bonds per nm², for the two new faces together.", "The slab is bare and stoichiometric. A learned potential (PET-OMat) chose its cut and starting positions, from which r²SCAN relaxed it, with its middle held. A reconstruction may have been missed.", "The remaining notes are on the crystal's structure and ground state.", "The gap in r²SCAN is typically 20 to 30% too narrow, by our tests."], "structure": {"cell": {"a": 8.203}, "sites": [["Ba", "8c", 0.25, 0.25, 0.25], ["Ca", "4a", 0, 0, 0], ["Se", "4b", 0.5, 0.5, 0.5], ["O", "24e", 0.2785, 0, 0]], "relaxed_in": "r²SCAN", "starting_structure": "a calculated one from the Materials Project", "slab": {"atoms": 60, "thickness_A": 17.4, "surface_cell": {"a": 5.8, "b": 8.2, "gamma": 90.0}}}, "values": {"surface_energy_J_per_m2": 1.2, "ionisation_energy_eV": 5.9, "electron_affinity_eV": 2.83, "ionisation_energy_hse06_eV": 6.69, "electron_affinity_hse06_eV": 2.43, "gap_at_face_eV": 2.16, "filled_surface_states_above_valence_top_eV": 0.91, "tensile_surface_stress_averaged_over_directions_N_per_m": -0.4, "outer_atoms_move_out_from_slab_middle_A": {"O": -0.2}}, "ground_state": {"method": "r²SCAN", "program": "dft", "energy_above_hull_meV_per_atom": 0, "magnetic_order": "none"}, "notes_on_the_results": {"notes": ["Relaxing forms new O–O bonds of 1.48 Å."]}, "run_times": {"this_property": ["The learned potential PET-OMat, first guess at the structure, which DFT may not use (10 atoms): 9 s on 4 vCPUs (Intel Xeon).", "The learned potential PET-OMat, screening and relaxations of candidate slabs, 3 runs (at most 128 atoms): from 49 s (1 face) to 4.0 min (7 faces) on 16 vCPUs (AMD EPYC), summing to 5.7 min.", "r²SCAN single point, 9 runs: from 8 s (10 atoms, 96 k-points) to 87 s (50 atoms, 16 k-points, cell with vacuum) on 4 vCPUs, summing to 5.4 min.", "r²SCAN single point, 4 runs (cell with vacuum): from 13 s (60 atoms, 8 k-points) to 51 s (60 atoms, 12 k-points) on 16 vCPUs, summing to 2.1 min.", "r²SCAN relaxation in a fixed cell, 2 runs (cell with vacuum): 25 s (30 atoms, 9 k-points, 4 steps) and 83 s (60 atoms, 6 k-points, 6 steps) on 4 vCPUs (Intel Xeon).", "r²SCAN relaxation in a fixed cell, 4 runs (cell with vacuum): from 21 s (60 atoms, 6 k-points, 8 steps) to 77 s (100 atoms, 6 k-points, 6 steps) on 16 vCPUs, summing to 2.5 min.", "r²SCAN single point with band energies, 3 runs (cell with vacuum): from 61 s (50 atoms, 16 k-points, bands at 17 k-points) to 85 s (60 atoms, 12 k-points, bands at 22 k-points) on 16 vCPUs, summing to 3.5 min.", "r²SCAN single point with band energies (10 atoms, 4×4×4 k-mesh, bands at 1 k-point): 8 s on 4 vCPUs (Intel Xeon).", "HSE06 single point with band energies (10 atoms, 4×4×4 k-mesh, bands at 1 k-point): 9 s on 16 vCPUs (AMD EPYC).", "HSE06 single point, 3 runs (cell with vacuum): from 16 s (30 atoms, 9 k-points) to 54 s (60 atoms, 6 k-points) on 16 vCPUs (AMD EPYC), summing to 1.7 min.", "Together these used 4.7 vCPU-hours.", "These runs were for 3 cuts of its faces together."]}}